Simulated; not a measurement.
{"formula": "K2BiWO4(PO4)", "space_group": "Ibca", "property": "orbital make-up of the electronic states", "method": {"name": "r²SCAN, with Löwdin's projections of the states", "program": "our DFT code", "known_error": "In our tests on 61 crystals, our DFT code and VASP agreed within 0.05 eV on a centre and 1 point on a share nine times in ten, but another choice of orbitals often changes a share by 10 to 60% of itself, and typically moves a centre by 0.1 eV, or by 0.3 for an early metal's d and 0.7 for a metal's p."}, "notes": ["Our DFT code projects the states on free atoms' orbitals, made orthogonal by Löwdin's method, and our own script averages over energy, so counts and shares are approximate.", "A shell's centre is the mean energy of the middle 80% of its filled states, over all its element's atoms, and its marks are the means around their 10% and 90% points. Its count includes its share of the bonds, so a formally empty shell has one too.", "What a shell has below the lowest energy that is counted, as in the 2s bands of N, O and F, is left out, so its count can be short.", "Energies are from the valence-band top, and states are counted down to −12 eV, or −17 for K 3p and Bi 6s. A shell may have gaps between its marks, so its centre is a mean and needn't be a level. Weight in a distant band can pull a mark far out, and the centre too.", "The shares of the highest filled and the lowest empty state are means over any states that are degenerate with them. Those within 0.3 eV can differ, since a flatter band nearby can outweigh that state.", "The rest of the states lies in shells that aren't named, such as most elements' outer s, or in no orbital, as between the atoms. Most metals' empty p shells aren't projected on, so their neighbours' counts and shares take in part of that weight.", "These states are calculated without spin–orbit coupling, which would split Bi 6p and W 5d.", "The remaining notes are on the crystal's structure and ground state.", "With spin–orbit coupling a gap in r²SCAN is usually too narrow, so it needn't be nearer the real one than the gap without."], "caution": "The crystal's structure or ground state is in some doubt; see the notes after the results.", "values": {"filled_shells": {"K 3p": {"electrons_per_atom": 6.0, "centre_eV": -11.38, "lower_mark_eV": -11.5, "upper_mark_eV": -11.3}, "Bi 6s": {"electrons_per_atom": 1.9, "centre_eV": -7.37, "lower_mark_eV": -9.8, "upper_mark_eV": -0.3}, "Bi 6p": {"electrons_per_atom": 1.1, "centre_eV": -4.16, "lower_mark_eV": -6.6, "upper_mark_eV": -1.9}, "W 5d": {"electrons_per_atom": 3.2, "centre_eV": -3.64, "lower_mark_eV": -4.3, "upper_mark_eV": -3.1}, "P 3p": {"electrons_per_atom": 1.0, "centre_eV": -4.77, "lower_mark_eV": -5.8, "upper_mark_eV": -2.9}, "O 2p": {"electrons_per_atom": 5.0, "centre_eV": -2.31, "lower_mark_eV": -5.1, "upper_mark_eV": -0.6}}, "shares_within_0.3_eV_of_the_valence_band_top_percent": {"O 2p": 79, "Bi 6s": 16, "W 5d": 1, "Bi 6p": 1, "P 3p": 1, "the rest": 3}, "shares_within_0.3_eV_of_the_conduction_band_bottom_percent": {"W 5d": 47, "Bi 6p": 22, "O 2p": 21, "P 3p": 1, "the rest": 10}, "shares_of_the_highest_filled_state_percent": {"O 2p": 78, "Bi 6s": 17, "W 5d": 1, "P 3p": 1, "Bi 6p": 1, "the rest": 3}, "shares_of_the_lowest_empty_state_percent": {"W 5d": 45, "Bi 6p": 27, "O 2p": 16, "P 3p": 2, "the rest": 10}}, "structure": {"cell": {"a": 7.059, "b": 12.482, "c": 19.764}, "sites": [["K", "16f", 0.0318, 0.0788, 0.1557], ["Bi", "8d", 0.25, 0.3297, 0], ["W", "8e", 0, 0.25, 0.3316], ["P", "8d", 0.25, 0.0726, 0], ["O", "16f", 0.0599, 0.1379, 0.7813], ["O", "16f", 0.0811, 0.15, 0.0111], ["O", "16f", 0.2037, 0.2178, 0.3825], ["O", "16f", 0.2232, 0.0004, 0.5618]], "relaxed_in": "r²SCAN", "starting_structure": "a measured one from the Crystallography Open Database"}, "ground_state": {"method": "r²SCAN", "program": "our DFT code", "energy_above_hull_meV_per_atom": 1, "magnetic_order": "none"}, "notes_on_the_results": {"notes": ["The highest energy at which K 3p holds most of the states is −11.27 eV, and the next band begins 1.15 eV above that.", "The remaining notes are on the crystal's structure and ground state.", "The ground state's band edges weren't searched for again with spin–orbit coupling, so its gap with that may be too wide.", "Without spin–orbit coupling, a wide gap in r²SCAN of an oxide of Bi is typically within about 10% of the measured edge of absorption."]}, "run_times": {"this_property": ["Our DFT code, r²SCAN single point with density of states (52 atoms, 4×4×4 k-mesh, 9×9×9 k-mesh for the density of states): 5.8 min on 16 vCPUs (AMD EPYC)."]}}